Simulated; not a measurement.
{"material": "In₀.₁₈₇₅Ga₀.₈₁₂₅N/GaN on ZnO(0001)", "family": "junctions of wurtzite nitrides and oxides", "design": {"substrate": "ZnO", "face": "0001", "first": "In0.1875Ga0.8125N", "second": "GaN"}, "junction": "In₀.₁₈₇₅Ga₀.₈₁₂₅N/GaN on ZnO(0001)", "substrate": "ZnO", "face": "0001", "method": "VASP 6.6.1, with our DFT code for larger cells. Each layer is strained to the substrate's lattice and relaxed in r²SCAN+rVV10. Its band edges are HSE06's, plus the shift that spin–orbit coupling gives the valence edge in r²SCAN. In the first layer, the runs without and with the coupling were repeated with a tighter solver, and the shift is from those. A superlattice of the two, relaxed in r²SCAN, lines them up. An alloy's conduction edge is the centre of its lowest unfolded valley. For the first layer, our DFT code then relaxed the small cell and several random ones of 256 atoms in r²SCAN+rVV10, under the same strain, and calculated their levels in HSE06. The random cells' mean edges take the place of the small cell's. They are lined up with that cell by the mean potential at their atoms. The two programs' energies are matched at the small cell's highest filled and lowest empty levels, and our DFT code's unfolded weights are scaled to match VASP's in the small cell. The superlattice, the spin–orbit shift and the structures that are shown are the small cell's.", "check_against_measurements": {"summary": "Against ten measured wurtzite junctions, all with GaN or ZnO as one side, changes in the barrier for holes were worse than predicting none. That comes from ScAlN on GaN, which missed a second-hand value (Jin et al., 2020, as quoted by Lonergan et al., 2026) by 0.79 eV. Our DFT code gives the same barrier within 0.01, and the cause is unchecked. Scandium was left out of these rules after that was seen. The other nine missed by 0.07 on average, where their measured barriers average only 0.11 and none is over 0.25, so they miss the bar too. Of four barriers for electrons, two came out at about half the measured value, and one at over twice it. Larger barriers are unchecked, and the gaps weren't scored.", "properties": {"barrier for electrons": {"bar": "missed, with only four measured junctions against the six needed, which were 0.18 eV off on barriers that average 0.33", "least_change_taken_as_resolved": "0.35 eV"}, "barrier for holes": {"bar": "missed, with an error in a change of 0.25 eV, or 0.09 without one junction with scandium, where predicting no change has 0.17 and the bar is half of that", "least_change_taken_as_resolved": "0.35 eV"}}, "failed": {"barrier for holes, counting one junction with scandium, which was then left out of the family": "an error in a change of 0.25 eV, against a bar of 0.09 and 0.17 for predicting no change"}}, "limits": "The atoms are at rest and the interfaces abrupt. Each layer is taken as coherent and uniform, whether or not it could be grown so. This method's gaps are mostly too small, by up to about 0.3 eV in cubic III–V compounds, 0.5 in cubic II–VI ones and 0.9 in ZnO, so it can close a narrow gap that is really open. On this polar face the layers' polarisation gives them fields. The barriers are the steps at the interfaces, without those. In the first layer, the small cell lines indium up in a chain, which tends to lift and split its top valence levels. That is why the edges are from larger cells. The splitting and the structures that are shown, the superlattice's too, have the chain, and aren't the random alloy's. The random cells' standard errors are only from the scatter between them, and their edges aren't known to have converged with their size. The line-up is the mean over two cuts of the alloy's cell, of which the first is shown. The check against measurements was made without the larger cells or the tighter solver, so it doesn't test those steps.", "definition": "A barrier is the step in energy that a carrier meets in passing from the first layer into the second, as the mean of the superlattice's two interfaces. For electrons it is the second layer's conduction edge less the first's, and for holes the first layer's valence edge less the second's.", "barriers_eV": {"HSE06": {"electrons": 0.443, "holes": 0.095}, "HSE06 with spin–orbit coupling": {"electrons": 0.443, "holes": 0.095}}, "alignment_as_calculated": "of type I, with both carriers in the first layer, though its smaller barrier is near enough to zero for the method's error to change the type", "fields_along_0001_in_the_superlattices_layers_MV_per_cm": [-1.7, 2.0], "first_layer": {"material": "In0.1875Ga0.8125N", "cell": "one special quasirandom structure of 32 atoms, and 6 random cells of 256 for its edges", "unstrained_a_by_Vegards_law_A": 3.25, "mean_strain_in_plane_percent": -0.68, "strain_along_growth_axis_percent": 0.55, "mean_tensile_stress_in_plane_GPa": -2.5, "mean_bond_lengths_A": {"Ga–N": 1.956, "In–N": 2.104}, "band_gap_eV": {"HSE06": 2.496, "HSE06 with spin–orbit coupling": 2.498}, "standard_errors_of_the_random_cells_mean_eV": {"valence_edge": 0.006, "conduction_edge": 0.004, "gap": 0.01}, "small_cells_HSE06_valleys_above_its_own_conduction_edge_eV": {"Γ": [0.0], "U": [2.51, 2.48, 2.51], "K": [3.51], "M": [3.6, 3.6, 3.6]}, "small_cells_r2SCAN_splitting_of_top_two_valence_bands_by_strain_and_its_low_symmetry_eV": 0.076, "small_cells_own_highest_level_above_the_valence_edge_eV": 0.084, "structure_before_relaxing": {"cell_A": [[6.456, 0.0, 0.0], [-3.228, 5.591, 0.0], [0.0, 0.0, 10.605]], "symbols": ["In", "N", "Ga", "N", "Ga", "N", "Ga", "N", "Ga", "N", "Ga", "N", "Ga", "N", "Ga", "N", "In", "N", "Ga", "N", "Ga", "N", "Ga", "N", "Ga", "N", "In", "N", "Ga", "N", "Ga", "N"], "positions_A": [[0.0, 1.864, 1.326], [0.0, 1.864, 3.314], [1.614, 0.932, 3.977], [1.614, 0.932, 0.663], [0.0, 1.864, 6.628], [0.0, 1.864, 8.617], [1.614, 0.932, 9.279], [1.614, 0.932, 5.965], [-1.614, 4.659, 1.326], [-1.614, 4.659, 3.314], [0.0, 3.727, 3.977], [0.0, 3.727, 0.663], [-1.614, 4.659, 6.628], [-1.614, 4.659, 8.617], [0.0, 3.727, 9.279], [0.0, 3.727, 5.965], [3.228, 1.864, 1.326], [3.228, 1.864, 3.314], [4.842, 0.932, 3.977], [4.842, 0.932, 0.663], [3.228, 1.864, 6.628], [3.228, 1.864, 8.617], [4.842, 0.932, 9.279], [4.842, 0.932, 5.965], [1.614, 4.659, 1.326], [1.614, 4.659, 3.314], [3.228, 3.727, 3.977], [3.228, 3.727, 0.663], [1.614, 4.659, 6.628], [1.614, 4.659, 8.617], [3.228, 3.727, 9.279], [3.228, 3.727, 5.965]]}, "structure_after_relaxing": {"cell_A": [[6.456, 0.0, 0.0], [-3.228, 5.591, 0.0], [0.0, 0.0, 10.62]], "symbols": ["In", "N", "Ga", "N", "Ga", "N", "Ga", "N", "Ga", "N", "Ga", "N", "Ga", "N", "Ga", "N", "In", "N", "Ga", "N", "Ga", "N", "Ga", "N", "Ga", "N", "In", "N", "Ga", "N", "Ga", "N"], "positions_A": [[0.0, 1.859, 1.363], [-0.0, 1.861, 3.505], [1.626, 0.909, 4.06], [1.599, 0.827, 0.518], [0.0, 1.869, 6.627], [-0.0, 1.875, 8.596], [1.606, 0.919, 9.224], [1.617, 0.915, 6.024], [-1.598, 4.676, 1.266], [-1.516, 4.725, 3.245], [-0.0, 3.762, 4.002], [0.0, 3.82, 0.589], [-1.601, 4.654, 6.682], [-1.606, 4.649, 8.62], [-0.0, 3.734, 9.262], [-0.0, 3.74, 5.979], [3.228, 1.845, 1.311], [3.228, 1.756, 3.435], [4.83, 0.909, 4.06], [4.857, 0.827, 0.518], [3.228, 1.85, 6.681], [3.228, 1.866, 8.64], [4.85, 0.919, 9.224], [4.839, 0.915, 6.024], [1.598, 4.676, 1.266], [1.516, 4.725, 3.245], [3.228, 3.764, 4.021], [3.228, 3.836, 0.613], [1.601, 4.654, 6.682], [1.606, 4.649, 8.62], [3.228, 3.744, 9.26], [3.228, 3.728, 6.144]]}}, "second_layer": {"material": "GaN", "cell": "four atoms", "unstrained_a_by_Vegards_law_A": 3.182, "mean_strain_in_plane_percent": 1.45, "strain_along_growth_axis_percent": -0.68, "mean_tensile_stress_in_plane_GPa": 6.2, "mean_bond_lengths_A": {"Ga–N": 1.961}, "band_gap_eV": {"HSE06": 3.035, "HSE06 with spin–orbit coupling": 3.036}, "HSE06_valleys_above_conduction_edge_eV": {"Γ": [0.0], "U": [2.31, 2.31, 2.31], "M": [3.06, 3.06, 3.06], "K": [3.4]}, "r2SCAN_splitting_of_top_two_valence_bands_eV": 0.08, "structure_before_relaxing": {"cell_A": [[3.228, 0.0, 0.0], [-1.614, 2.796, 0.0], [0.0, 0.0, 5.137]], "symbols": ["Ga", "N", "Ga", "N"], "positions_A": [[0.0, 1.864, 1.284], [0.0, 1.864, 3.21], [1.614, 0.932, 3.852], [1.614, 0.932, 0.642]]}, "structure_after_relaxing": {"cell_A": [[3.228, 0.0, 0.0], [-1.614, 2.796, 0.0], [0.0, 0.0, 5.146]], "symbols": ["Ga", "N", "Ga", "N"], "positions_A": [[0.0, 1.864, 1.273], [0.0, 1.864, 3.229], [1.614, 0.932, 3.846], [1.614, 0.932, 0.657]]}}, "superlattice_before_relaxing": {"cell_A": [[6.456, 0.0, 0.0], [-3.228, 5.591, 0.0], [0.0, 0.0, 31.367]], "symbols": ["In", "N", "Ga", "N", "Ga", "N", "Ga", "N", "Ga", "N", "Ga", "N", "Ga", "N", "Ga", "N", "In", "N", "Ga", "N", "Ga", "N", "Ga", "N", "Ga", "N", "In", "N", "Ga", "N", "Ga", "N", "In", "N", "Ga", "N", "Ga", "N", "Ga", "N", "In", "N", "Ga", "N", "Ga", "N", "In", "N", "Ga", "N", "Ga", "N", "Ga", "N", "Ga", "N", "Ga", "N", "Ga", "N", "Ga", "N", "Ga", "N", "Ga", "N", "Ga", "N", "Ga", "N", "Ga", "N", "Ga", "N", "Ga", "N", "Ga", "N", "Ga", "N", "Ga", "N", "Ga", "N", "Ga", "N", "Ga", "N", "Ga", "N", "Ga", "N", "Ga", "N", "Ga", "N"], "positions_A": [[0.0, 1.859, 1.363], [-0.0, 1.861, 3.505], [1.626, 0.909, 4.06], [1.599, 0.827, 0.518], [0.0, 1.869, 6.627], [-0.0, 1.875, 8.596], [1.606, 0.919, 9.224], [1.617, 0.915, 6.024], [-1.598, 4.676, 1.266], [-1.516, 4.725, 3.245], [-0.0, 3.762, 4.002], [0.0, 3.82, 0.589], [-1.601, 4.654, 6.682], [-1.606, 4.649, 8.62], [-0.0, 3.734, 9.262], [-0.0, 3.74, 5.979], [3.228, 1.845, 1.311], [3.228, 1.756, 3.435], [4.83, 0.909, 4.06], [4.857, 0.827, 0.518], [3.228, 1.85, 6.681], [3.228, 1.866, 8.64], [4.85, 0.919, 9.224], [4.839, 0.915, 6.024], [1.598, 4.676, 1.266], [1.516, 4.725, 3.245], [3.228, 3.764, 4.021], [3.228, 3.836, 0.613], [1.601, 4.654, 6.682], [1.606, 4.649, 8.62], [3.228, 3.744, 9.26], [3.228, 3.728, 6.144], [0.0, 1.859, 11.983], [-0.0, 1.861, 14.126], [1.626, 0.909, 14.68], [1.599, 0.827, 11.138], [-1.598, 4.676, 11.886], [-1.516, 4.725, 13.865], [-0.0, 3.762, 14.622], [0.0, 3.82, 11.209], [3.228, 1.845, 11.932], [3.228, 1.756, 14.055], [4.83, 0.909, 14.68], [4.857, 0.827, 11.138], [1.598, 4.676, 11.886], [1.516, 4.725, 13.865], [3.228, 3.764, 14.641], [3.228, 3.836, 11.233], [-0.0, 1.864, 17.204], [0.0, 1.864, 19.16], [1.614, 0.932, 19.776], [1.614, 0.932, 16.587], [-0.0, 1.864, 22.349], [0.0, 1.864, 24.305], [1.614, 0.932, 24.922], [1.614, 0.932, 21.733], [-0.0, 1.864, 27.495], [0.0, 1.864, 29.451], [1.614, 0.932, 30.068], [1.614, 0.932, 26.878], [-1.614, 4.659, 17.204], [-1.614, 4.659, 19.16], [-0.0, 3.727, 19.776], [-0.0, 3.727, 16.587], [-1.614, 4.659, 22.349], [-1.614, 4.659, 24.305], [-0.0, 3.727, 24.922], [-0.0, 3.727, 21.733], [-1.614, 4.659, 27.495], [-1.614, 4.659, 29.451], [-0.0, 3.727, 30.068], [-0.0, 3.727, 26.878], [3.228, 1.864, 17.204], [3.228, 1.864, 19.16], [4.842, 0.932, 19.776], [4.842, 0.932, 16.587], [3.228, 1.864, 22.349], [3.228, 1.864, 24.305], [4.842, 0.932, 24.922], [4.842, 0.932, 21.733], [3.228, 1.864, 27.495], [3.228, 1.864, 29.451], [4.842, 0.932, 30.068], [4.842, 0.932, 26.878], [1.614, 4.659, 17.204], [1.614, 4.659, 19.16], [3.228, 3.727, 19.776], [3.228, 3.727, 16.587], [1.614, 4.659, 22.349], [1.614, 4.659, 24.305], [3.228, 3.727, 24.922], [3.228, 3.727, 21.733], [1.614, 4.659, 27.495], [1.614, 4.659, 29.451], [3.228, 3.727, 30.068], [3.228, 3.727, 26.878]]}, "superlattice_after_relaxing": {"cell_A": [[6.456, 0.0, 0.0], [-3.228, 5.591, 0.0], [0.0, 0.0, 31.367]], "symbols": ["In", "N", "Ga", "N", "Ga", "N", "Ga", "N", "Ga", "N", "Ga", "N", "Ga", "N", "Ga", "N", "In", "N", "Ga", "N", "Ga", "N", "Ga", "N", "Ga", "N", "In", "N", "Ga", "N", "Ga", "N", "In", "N", "Ga", "N", "Ga", "N", "Ga", "N", "In", "N", "Ga", "N", "Ga", "N", "In", "N", "Ga", "N", "Ga", "N", "Ga", "N", "Ga", "N", "Ga", "N", "Ga", "N", "Ga", "N", "Ga", "N", "Ga", "N", "Ga", "N", "Ga", "N", "Ga", "N", "Ga", "N", "Ga", "N", "Ga", "N", "Ga", "N", "Ga", "N", "Ga", "N", "Ga", "N", "Ga", "N", "Ga", "N", "Ga", "N", "Ga", "N", "Ga", "N"], "positions_A": [[-0.0, 1.863, 1.383], [0.0, 1.863, 3.525], [1.625, 0.911, 4.078], [1.603, 0.826, 0.561], [0.0, 1.871, 6.631], [0.0, 1.877, 8.595], [1.606, 0.92, 9.211], [1.616, 0.917, 6.037], [-1.595, 4.678, 1.303], [-1.514, 4.727, 3.275], [0.0, 3.762, 4.021], [-0.0, 3.826, 0.625], [-1.601, 4.655, 6.682], [-1.606, 4.65, 8.616], [0.0, 3.736, 9.249], [0.0, 3.741, 5.992], [3.228, 1.847, 1.344], [3.228, 1.757, 3.464], [4.831, 0.911, 4.078], [4.853, 0.826, 0.561], [3.228, 1.852, 6.681], [3.228, 1.867, 8.637], [4.85, 0.92, 9.211], [4.84, 0.917, 6.037], [1.595, 4.678, 1.303], [1.514, 4.727, 3.275], [3.228, 3.765, 4.034], [3.228, 3.84, 0.664], [1.601, 4.655, 6.682], [1.606, 4.65, 8.616], [3.228, 3.746, 9.247], [3.228, 3.729, 6.154], [0.0, 1.86, 11.953], [0.0, 1.864, 14.092], [1.626, 0.91, 14.635], [1.6, 0.826, 11.122], [-1.598, 4.676, 11.863], [-1.515, 4.724, 13.837], [0.0, 3.762, 14.585], [-0.0, 3.821, 11.193], [3.228, 1.847, 11.902], [3.228, 1.759, 14.024], [4.83, 0.91, 14.635], [4.856, 0.826, 11.122], [1.598, 4.676, 11.863], [1.515, 4.725, 13.837], [3.228, 3.766, 14.602], [3.228, 3.838, 11.217], [-0.0, 1.865, 17.189], [-0.0, 1.865, 19.151], [1.611, 0.933, 19.792], [1.615, 0.914, 16.591], [-0.0, 1.86, 22.36], [-0.0, 1.86, 24.305], [1.615, 0.931, 24.92], [1.611, 0.932, 21.738], [-0.0, 1.869, 27.48], [0.0, 1.876, 29.428], [1.609, 0.919, 30.017], [1.616, 0.933, 26.869], [-1.6, 4.659, 17.252], [-1.605, 4.659, 19.192], [-0.0, 3.72, 19.803], [0.0, 3.74, 16.561], [-1.616, 4.658, 22.351], [-1.615, 4.66, 24.299], [-0.0, 3.726, 24.911], [-0.0, 3.722, 21.746], [-1.615, 4.653, 27.47], [-1.616, 4.65, 29.41], [-0.0, 3.743, 30.046], [-0.0, 3.727, 26.855], [3.228, 1.844, 17.232], [3.228, 1.852, 19.179], [4.845, 0.933, 19.792], [4.84, 0.914, 16.591], [3.228, 1.862, 22.351], [3.228, 1.861, 24.299], [4.841, 0.931, 24.92], [4.845, 0.932, 21.738], [3.228, 1.871, 27.49], [3.228, 1.878, 29.444], [4.847, 0.919, 30.017], [4.84, 0.933, 26.869], [1.6, 4.659, 17.252], [1.605, 4.659, 19.192], [3.228, 3.722, 19.782], [3.228, 3.729, 16.726], [1.616, 4.658, 22.351], [1.615, 4.66, 24.299], [3.228, 3.725, 24.911], [3.228, 3.725, 21.733], [1.615, 4.653, 27.47], [1.616, 4.65, 29.411], [3.228, 3.75, 30.066], [3.228, 3.725, 26.855]]}, "run_times": ["r²SCAN+rVV10 relaxation of the 32-atom cell in our DFT code (32 atoms): 17 s on 16 vCPUs (AMD EPYC).", "HSE06 levels of the 32-atom cell in our DFT code (32 atoms): 32 s on 16 vCPUs (Intel Xeon).", "r²SCAN+rVV10 relaxation of a random cell of 256 atoms in our DFT code, 6 runs (256 atoms): 189 to 522 s each on 32 vCPUs (AMD EPYC, Intel Xeon).", "HSE06 levels of a random cell of 256 atoms in our DFT code, 6 runs (256 atoms): 136 to 535 s each on 32 vCPUs (AMD EPYC, Intel Xeon)."]}